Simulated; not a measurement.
{"formula": "La3YSe6", "space_group": "Pnnm", "property": "relaxed structure and formation energy", "method": {"name": "r²SCAN+rVV10", "program": "dft"}, "notes": ["A learned potential took the relaxation's first steps, and DFT finished it. No distortion of lower symmetry was looked for, except any that an order of spins or orbitals brings, so the crystal may be unstable against one.", "The hull is built from a list of measured and predicted phases of these elements, in the same method. Most of those were relaxed by a learned potential and then loosely by DFT, which in a few left the potential's cell as it was.", "In our tests the cohesive energies of 22 transition metals missed by 0.4 eV per atom on average, and a compound carries its elements' errors in proportion.", "A label such as La1 counts that element's sites, in the structure's order.", "The formation energy is relative to double hcp La, hcp Y (ferromagnetic in r²SCAN+rVV10, unlike the real metal; the moments lower that metal by about 40 meV per Y atom) and trigonal Se.", "Our list of phases has no other structure of this formula, so none was compared."], "caution": "Some of these results are doubtful; see the notes after them.", "values": {"formation_energy_eV_per_atom": -2.327, "energy_above_hull_meV_per_atom": 0, "cohesive_energy_eV_per_atom": 5.65, "band_gap_eV": 0.76, "gap_is_direct": true, "least_direct_gap_eV": 0.76, "density_g_per_cm3": 5.92, "volume_Å3_per_atom": 27.46, "magnetic_order": "none", "dimensions_of_bonding": 3, "is_polar": false, "nearest_neighbours_Å": {"Y–Se": 2.72, "La–Se": 2.94}, "neighbours": {"La1": "8 Se at 3.00 to 3.35 Å", "La2": "7 Se at 2.94 to 3.15 Å", "La3": "8 Se at 3.04 to 3.25 Å", "Y1 and Y2": "6 Se at 2.72 to 2.87 Å [YSe₆ octahedron, angles 85 to 95°]", "Se1 and Se3": "5 La at 3.00 to 3.35 Å", "Se2": "1 Y at 2.72 Å and 3 La (1 at 2.94 and 2 at 3.04 Å)", "Se4": "1 Y at 2.83 Å and 4 La (2 at 3.09 and 2 at 3.18 Å)", "Se5 and Se6": "2 Y at 2.85 to 2.87 Å and 3 La at 3.12 to 3.35 Å"}, "lowest_mixture_of_other_formulas": [{"formula": "La2Se3", "space_group": "Pnma", "share_of_atoms": 0.5, "formation_energy_eV_per_atom": -2.356, "structure_is_by_analogy": true}, {"formula": "LaYSe3", "space_group": "Pnma", "share_of_atoms": 0.5, "formation_energy_eV_per_atom": -2.286, "structure_is_from": "Alexandria"}], "energy_above_that_mixture_meV_per_atom": -6}, "structure": {"cell": {"a": 14.75, "b": 17.788, "c": 4.187}, "sites": [["La", "4g", 0.2498, 0.1012, 0], ["La", "4g", 0.3184, 0.8487, 0], ["La", "4g", 0.4521, 0.2811, 0], ["Y", "2a", 0, 0, 0], ["Y", "2c", 0, 0.5, 0], ["Se", "4g", 0.1047, 0.2463, 0], ["Se", "4g", 0.1246, 0.8872, 0], ["Se", "4g", 0.1862, 0.7096, 0], ["Se", "4g", 0.1897, 0.4763, 0], ["Se", "4g", 0.4066, 0.579, 0], ["Se", "4g", 0.4768, 0.1066, 0]], "relaxed_in": "r²SCAN+rVV10", "before_relaxation": {"source": "a guess, made by putting other elements into another crystal's structure, and relaxing or resizing it with learned potentials", "space_group": "Pnnm", "cell": {"a": 14.833, "b": 17.83, "c": 4.204}, "sites": [["La", "4g", 0.2484, 0.1015, 0], ["La", "4g", 0.3182, 0.8485, 0], ["La", "4g", 0.4527, 0.2814, 0], ["Y", "2a", 0, 0, 0], ["Y", "2c", 0, 0.5, 0], ["Se", "4g", 0.1038, 0.2466, 0], ["Se", "4g", 0.1243, 0.8872, 0], ["Se", "4g", 0.1873, 0.7094, 0], ["Se", "4g", 0.1895, 0.4763, 0], ["Se", "4g", 0.4074, 0.5793, 0], ["Se", "4g", 0.4771, 0.1069, 0]]}}, "notes_on_the_results": {"notes": ["Through its 8 Se, La1 shares faces with 3 La, edges with 5 La and 3 Y, and corners with 5 La and 2 Y. Through its 7 Se, La2 shares a face with 1 La, edges with 7 La and 2 Y, and corners with 5 La and 1 Y. Through its 8 Se, La3 shares faces with 4 La, edges with 4 La and 2 Y, and corners with 4 La and 2 Y. Through its 6 Se, Y1 shares edges with 6 La and 2 Y, and corners with 6 La. Through its 6 Se, Y2 shares edges with 8 La and 2 Y, and corners with 4 La.", "The relaxed crystal is itself among the listed phases, one built by analogy with a form of La₃LuSe₆.", "No moments survive from a start with parallel spins.", "The band gap is direct, at Γ.", "At its size, the gap in r²SCAN+rVV10 is typically 20 to 40% too narrow, by our tests, and can be under half the real one."], "on_the_method": {"known_error": "On compounds with a large volume per atom in our tests, it missed measured formation enthalpies by 0.06 eV per atom and volumes by 1.7% on average. Its competing phases and elements may have used any of our builds. Put on one zero, their energies agreed within 0.13 meV per atom in nine of ten, but about one magnetic run in fifty ended in another state."}}, "run_times": {"relaxation_and_ground_state": ["The learned potential PET-MAD, first guess at the structure, which DFT may not use (40 atoms): 10 s on 4 vCPUs (Intel Xeon).", "r²SCAN+rVV10 single point, 3 runs (40 atoms): from 25 s (8 k-points, spin-polarised) to 49 s (48 k-points) on 16 vCPUs (Intel Xeon), summing to 1.9 min.", "r²SCAN+rVV10 relaxation (40 atoms, 16 k-points, 6 steps): 46 s on 16 vCPUs (Intel Xeon).", "r²SCAN+rVV10 single point with band energies, 2 runs (40 atoms, 24 k-points): 35 s (bands at 5 k-points) and 57 s (bands at 68 k-points) on 16 vCPUs.", "Together these used 68 vCPU-minutes."]}}